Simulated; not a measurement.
{"formula": "K2AuBi", "space_group": "Cmcm", "property": "lattice thermal conductivity", "of": {"temperature_K": 300}, "method": {"name": "the phonons' Boltzmann equation with three-phonon, four-phonon and isotope scattering, and wave-like tunnelling between branches, on forces from r²SCAN+rVV10", "program": "The DFT code, phono3py 4.13 and FourPhonon 1.3, with our own scripts for the force constants", "known_error": "In our tests near 300 K, some in PBEsol, crystals that were too anharmonic for this method or had imaginary modes came out at 0.3 to 4 times the measured value."}, "notes": ["The crystal is taken as perfectly ordered, and any mixing of its elements on one kind of site, as in a solid solution, would usually lower the conductivity, and greatly if their masses differ widely.", "Wavevectors q are in the reciprocal axes of the conventional cell.", "The vibrations are calculated without spin–orbit coupling, which can shift them with such heavy atoms.", "The remaining notes are on the crystal's structure and ground state.", "With spin–orbit coupling a gap in r²SCAN+rVV10 is usually too narrow, so it needn't be nearer the real one than the gap without."], "caution": "Some of these results are doubtful; see the notes after them.", "structure": {"cell": {"a": 10.576, "b": 7.872, "c": 6.583}, "sites": [["K", "8g", 0.1702, 0.3214, 0.25], ["Au", "4a", 0, 0, 0], ["Bi", "4c", 0, 0.721, 0.25]], "relaxed_in": "r²SCAN+rVV10", "starting_structure": "a calculated one from the Materials Project"}, "values": {"conductivity_W_per_m_K": null}, "ground_state": {"method": "r²SCAN+rVV10", "program": "dft", "energy_above_hull_meV_per_atom": 0, "magnetic_order": "none"}, "notes_on_the_results": {"notes": ["The conductivity isn't settled, since at 300 K the calculated widths of its phonons are on average 13.8% of their frequencies, and we trust this perturbation theory only up to 8%. Without four-phonon scattering, whose calculated rates are unsure once they are so high, the mean width would be 5.6%. The fitted force constants give no imaginary phonon.", "The solution itself came to 0.41 W/(m K), as a mean over directions. That and the figures below may be far off, and count as no values. In our tests, crystals that were too anharmonic mostly came out at 0.4 to 0.9 times their measured conductivities, but CuI at 4 times. The force constants were fitted to the forces in 140 randomly displaced supercells, with Born charges found by perturbation theory with r²SCAN.", "By direction, the solution came to 0.39 W/(m K) along a, 0.40 along b and 0.43 along c.", "The heat capacity is 1.19 MJ/(m³ K). In displacements as large as classical thermal motion's, the cubic forces are 30% of the harmonic ones. The strongest bonds set that figure, which says little of a loosely held atom. Over all the modes, most of which carry little heat, the phonons' widths are on average 13.8% of their frequencies, and would be 5.6% without four-phonon scattering. Four-phonon collisions make 31% of the scattering of those that carry the heat.", "Half of the heat is carried by phonons below 14 cm⁻¹, and nine tenths below 101, in a spectrum that reaches 160. Half is carried by free paths of over 21 nm, in modes that hold 0.38% of the heat capacity. Half is carried by phonons that are faster than 1.1 km/s, and half by those that live longer than 13 ps. These medians follow whichever modes still carry the heat, so more scattering can raise them.", "By frequency, in steps of 20 cm⁻¹ from zero, the shares of the heat are 64, 9, 6, 3, 8, 5 and 3%, with 2% above 140. By branch, counted from the lowest at each wavevector, the first 6 carry 27, 22, 19, 1, 2 and 3%, and the other 18 together 26%.", "These are the 8 modes with the largest shares of the heat on this mesh of 1,386 wavevectors, each with its number of equivalent wavevectors, its frequency, speed and lifetime, and their joint share: branch 3 at q = (1/7, 0, 0), ×2, 11 cm⁻¹, 2.4 km/s, 65 ps, 4.6%; branch 2 at q = (0, 1/9, 0), ×2, 7 cm⁻¹, 1.5 km/s, 120 ps, 3.8%; branch 2 at q = (0, 0, 1/11), ×2, 7 cm⁻¹, 1.5 km/s, 120 ps, 3.6%; branch 3 at q = (0, 1/9, 0), ×2, 12 cm⁻¹, 2.5 km/s, 41 ps, 3.4%; branch 3 at q = (1/7, 1/9, 0), ×4, 14 cm⁻¹, 2.0 km/s, 30 ps, 2.7%; branch 1 at q = (1/7, 0, 1/11), ×4, 8 cm⁻¹, 1.4 km/s, 58 ps, 2.7%; branch 1 at q = (1/7, 1/9, 0), ×4, 9 cm⁻¹, 1.4 km/s, 59 ps, 2.5%; branch 2 at q = (1/7, 1/9, 0), ×4, 10 cm⁻¹, 1.4 km/s, 50 ps, 2.3%. The modes nearest Γ also stand for the longer waves that the mesh misses, so their shares, and those of the lowest frequencies, depend on the mesh. The four-phonon rates are sampled at random, so the lifetime and share of a mode that is scattered mostly that way can be far off.", "It would be 74% higher without four-phonon scattering, the same with one isotope of each element, and the same by relaxation times, which treat every collision as resisting the flow. The rise without four-phonon scattering is more than those collisions' share suggests, partly since it rests on modes with little other scattering, which are sampled coarsely. Tunnelling between modes gives 24% of it, or 0.10 W/(m K), which is left out of the shares of the heat above. Our own correction for the longest sound waves, which phono3py's mesh samples poorly, gives 12% of the conductivity. In grains of 100 nm, whose walls scatter every phonon, it is 0.33 W/(m K), or 80% as much. That includes 0.10 W/(m K) of tunnelling, which was calculated again with the walls' scattering added to the modes' widths. Of the heat in those grains, tunnelling aside, half is carried below 19 cm⁻¹ and nine tenths below 108, and the lowest three branches carry 57%. With tunnelling, the conductivity within such a grain is 0.31 W/(m K) along a, 0.31 along b and 0.36 along c. Tunnelling isn't calculated again for the mean values without four-phonon scattering and with one isotope of each element, but is held at 0.10 W/(m K).", "By the fitted force constants, the lowest optical mode at Γ is 24 cm⁻¹, with 79% of its kinetic energy on Au and 16% on Bi; and the lowest mode of the waves that double the cell, at q = (1/2, 1/2, 1/2), is 17 cm⁻¹, with 49% of its kinetic energy on Au and 45% on Bi. Under 40 cm⁻¹ the fit can be off by tens of cm⁻¹, and can hide a weak instability. A mode can be low because its atoms are heavy, so these shares needn't show which atom is held most loosely.", "At 300 K its phonons are strongly damped. Heat then also shifts their frequencies, which is left out, and can change the value by a third or more.", "A separate calculation of its harmonic spectrum, by frozen waves, found no imaginary mode at its own wavevectors.", "The remaining notes are on the crystal's structure and ground state.", "Spin–orbit coupling narrows the gap in r²SCAN+rVV10 little, if at all. In our tests on such compounds of Pb, Bi or Po, that gap was typically 20 to 30% narrower than HSE06's, which may itself be too wide."]}, "run_times": {"this_property": ["Drawing of randomly displaced supercells: 1 s on 4 vCPUs (Intel Xeon).", "r²SCAN+rVV10 single point, 122 runs: from 9 s (24 atoms, 12 k-points) to 34 s (40 atoms, 2×2×2 k-mesh) on 16 vCPUs, summing to 31 min.", "r²SCAN+rVV10 single point, 22 runs (24 atoms): from 22 s (2×2×2 k-mesh) to 33 s (9 k-points) on 4 vCPUs (AMD EPYC), summing to 9.3 min.", "r²SCAN DFPT permittivity and Born charges with their ground state (8 atoms, 105 k-points, further k-points of its own for the field's response): 35 s on 16 vCPUs (AMD EPYC).", "phono3py and FourPhonon, phonon Boltzmann transport with three-phonon scattering and randomly sampled four-phonon processes, after a fit of force constants to given forces (8 atoms, 1,386 three-phonon q-points): 5.3 min on 16 vCPUs (AMD EPYC).", "Together these used 11 vCPU-hours."]}}